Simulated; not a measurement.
{"formula": "Sr2TiO3F2", "space_group": "P4/nmm", "property": "Seebeck coefficient against doping and temperature", "of": {"carriers": "holes"}, "method": {"name": "Boltzmann equation at a constant relaxation time, on HSE06's bands with spin–orbit coupling, as our own script fitted them to its levels and r²SCAN's", "program": "The DFT code and BoltzTraP2 26.3.1", "known_error": "In our only tests with gaps over 1 eV in r²SCAN, on three oxides and TiCoSb, whose gaps reach 2.2 eV, it fell short of all 14 measured coefficients, typically by a third. Our checks add no k-points between the lines that a note describes, so a value can occasionally be off by several times what they show, above all where many bands cross near an edge, as in a supercell."}, "notes": ["Each mass is that of one parabolic band with as many holes and the same conductivity or Seebeck coefficient.", "While one sign of carrier conducts, the coefficient depends on how the relaxation time changes with energy, and not on its length. The second set of values has scattering in proportion to the density of states, which in doped crystals missed measurements by more, nearly always falling short, and sometimes had the wrong sign.", "The highest power factor is sought among the dopings of 10¹⁷ to 10²¹ per cm³ that give the coefficient the carriers' own sign, and leave the Fermi level within 0.5 eV of the gap.", "Doping only moves the Fermi level in the static crystal's bands, which is crude at 10²¹ per cm³. Phonon drag and polarons are left out, and whether the crystal can be so doped or so heated isn't calculated.", "The remaining notes are on the crystal's structure and ground state.", "The gap in r²SCAN is typically 20 to 30% too narrow, by our tests."], "caution": "Some of these results are doubtful; see the notes after them.", "structure": {"origin_choice": 2, "cell": {"a": 3.778, "c": 15.694}, "sites": [["Sr", "2c", 0.25, 0.25, 0.0967], ["Sr", "2c", 0.25, 0.25, 0.3966], ["Ti", "2c", 0.25, 0.25, 0.7372], ["O", "2c", 0.25, 0.25, 0.8484], ["O", "4f", 0.75, 0.25, 0.2948], ["F", "2a", 0.75, 0.25, 0], ["F", "2c", 0.25, 0.25, 0.5566]], "relaxed_in": "r²SCAN", "starting_structure": "a calculated one from the Materials Cloud three-dimensional crystals database, as copied in the data set Massive Atomic Diversity"}, "values": {"net_doping_per_cm3": [1e+18, 1e+19, 1e+20, 1e+21], "seebeck_coefficient_microvolt_per_K": {"300 K": [591, 392, 195, 36], "600 K": [650, 452, 254, 70], "900 K": [685, 487, 288, 98]}, "seebeck_coefficient_with_scattering_by_density_of_states_microvolt_per_K": {"300 K": [589, 390, 192, 32], "600 K": [646, 447, 249, 62], "900 K": [677, 478, 280, 84]}, "seebeck_coefficient_by_axis_microvolt_per_K": {"a": {"300 K": [591, 392, 195, 36], "600 K": [650, 452, 254, 70], "900 K": [685, 487, 288, 98]}, "c": {"300 K": [null, null, null, null], "600 K": [null, null, null, null], "900 K": [null, null, null, null]}}, "conductivity_over_relaxation_time_1e18_per_ohm_m_s": {"300 K": [0.02, 0.2, 2.0, 18], "600 K": [0.019, 0.19, 1.9, 18], "900 K": [0.019, 0.19, 1.9, 17]}, "conductivity_over_relaxation_time_by_axis_1e18_per_ohm_m_s": {"a": {"300 K": [0.03, 0.3, 2.9, 27], "600 K": [0.029, 0.29, 2.9, 27], "900 K": [0.028, 0.28, 2.8, 26]}, "c": {"300 K": [null, null, null, null], "600 K": [null, null, null, null], "900 K": [null, null, null, null]}}, "fermi_level_below_the_valence_band_top_eV": {"300 K": [-0.13, -0.07, 0.0, 0.19], "600 K": [-0.29, -0.17, -0.04, 0.19], "900 K": [-0.46, -0.29, -0.1, 0.18]}, "conductivity_mass_in_electron_masses": {"300 K": [1.4, 1.4, 1.4, 1.5], "600 K": [1.5, 1.5, 1.5, 1.6], "900 K": [1.5, 1.5, 1.5, 1.6]}, "seebeck_mass_in_electron_masses": {"300 K": [2.1, 2.1, 2.0, 1.2], "600 K": [1.7, 1.7, 1.6, 1.2], "900 K": [1.5, 1.5, 1.4, 1.2]}, "highest_power_factor_over_relaxation_time_1e10_W_per_m_K2_s": {"300 K": 7.6, "600 K": 15, "900 K": 21}, "doping_at_that_power_factor_per_cm3": {"300 K": 1e+20, "600 K": 3e+20, "900 K": 4e+20}, "seebeck_coefficient_at_that_power_factor_microvolt_per_K": {"300 K": 169, "600 K": 169, "900 K": 171}, "gap_of_these_bands_eV": 3.96}, "ground_state": {"method": "r²SCAN", "program": "dft", "energy_above_hull_meV_per_atom": 75, "magnetic_order": "none"}, "notes_on_the_results": {"notes": ["The bands are r²SCAN's, corrected by a fit to HSE06's own levels at 36 k-points. Near the edges the fit misses a point that is left out of it by about 1 meV, on average.", "The bands have a gap of 3.96 eV, against a gap of 2.72 eV in r²SCAN with spin–orbit coupling.", "The sums count the calculated bands' states within 1.2 eV of the band edges, with BoltzTraP2's limit on the Fermi function's argument (fd._FD_XMAX) set to 60. For the second set, our script finds the mean squared velocity at each energy in bins of 0.005 meV, on up to eight randomly shifted k-meshes.", "BoltzTraP2 interpolated the bands from 273 k-points that symmetry leaves distinct, and misses further points near the edges by about 1 meV. The crystal's lattice planes lie up to 15.7 Å apart, so each k-point near a band edge was put on a line of 16 across the zone, at right angles to those planes. As a check, the sums were repeated with lines of half as many, and with a Fourier series that is smoother from one line to the next, each time with other random shifts. That changes the given tables of Seebeck coefficients and conductivities by 5% or less, with a coefficient's size taken as at least 86 μV/K and at most 500. Any that it changes by over 5%, or doesn't give, is null, as is an axis's coefficient wherever its conductivity is. So is any mass or power factor that rests on one, or itself changes by over 10%, or whose best doping isn't settled. The values along an axis are null wherever it conducts under 2% as well as the best, since the fit's errors of a few meV can exceed the bands' own dispersion along it.", "The values without an axis are for grains of all orientations side by side. It can conduct under 5% as well along c as it does at best, so the coefficient there is of little use."]}, "run_times": {"this_property": ["r²SCAN+SOC single point with band energies, 7 runs (16 atoms, 36 k-points): from 10 s (bands at 6 k-points) to 46 s (bands at 96 k-points) on 16 vCPUs, summing to 2.9 min.", "Gaussian-process model of a hybrid's correction to the bands, 3 runs: 1 to 2 s each on 4 vCPUs, summing to 4 s.", "HSE06+SOC single point with band energies, 2 runs (16 atoms, 18 k-points, light settings): 2.1 min (bands at 12 k-points) and 3.0 min (bands at 18 k-points) on 16 vCPUs (AMD EPYC).", "BoltzTraP2, band interpolation and Boltzmann transport, 3 runs (16 atoms, 6 bands): from 13 s (154 irreducible k-points) to 20 s (273 irreducible k-points) on 4 vCPUs (AMD EPYC), summing to 51 s.", "Together these used 2.2 vCPU-hours."]}}